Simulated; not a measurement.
{"formula": "AgBi2Se3Cl", "space_group": "P2_1/m", "property": "self-trapping of a carrier as a small polaron", "of": {"carrier": "hole"}, "method": {"name": "r²SCAN+rVV10 supercell at one k-point, searched from several distortions in PBEsol, with the carrier's self-interaction avoided by taking its energy from an orbital of the distorted, neutral cell and its forces from a run with a twentieth of it", "program": "VASP 6.6.1, with our DFT code for the permittivities", "known_error": "In 34 cases in oxides and halides, of which only three were free holes, it agreed with measurement on whether a carrier traps itself."}, "notes": ["Only a few of the crystal's bonds and sites were distorted, so a trap elsewhere isn't ruled out.", "The values leave out spin–orbit coupling.", "The remaining notes are on the crystal's structure and ground state.", "r²SCAN+rVV10 puts Cu's and Ag's filled d levels too high, so such a compound's gap is typically 0.6 to 1.1 eV too narrow, and can close.", "With spin–orbit coupling a gap in r²SCAN+rVV10 is usually too narrow, so it needn't be nearer the real one than the gap without."], "structure": {"cell": {"a": 8.025, "b": 4.105, "c": 11.145, "beta": 104.13}, "sites": [["Ag", "2e", 0.0488, 0.25, 0.4136], ["Bi", "2e", 0.1912, 0.25, 0.9329], ["Bi", "2e", 0.5334, 0.25, 0.3425], ["Se", "2e", 0.0458, 0.25, 0.151], ["Se", "2e", 0.2024, 0.25, 0.6649], ["Se", "2e", 0.69, 0.25, 0.5884], ["Cl", "2e", 0.5948, 0.25, 0.9021]], "relaxed_in": "r²SCAN+rVV10", "starting_structure": "a measured one from the Crystallography Open Database"}, "values": {"trapping_energy_eV": 0.0}, "ground_state": {"method": "r²SCAN+rVV10", "program": "our DFT code", "energy_above_hull_meV_per_atom": 0, "magnetic_order": "none"}, "notes_on_the_results": {"notes": ["The supercell has 56 atoms, and its images lie 11.5 Å apart. In that cell, at one mean-value k-point, away from Γ, VASP relaxed seven starting distortions with PBEsol, in which none bound the hole, and then the likeliest of them with r²SCAN+rVV10. In r²SCAN+rVV10, at that k-point, the undistorted cell's highest filled orbital is 64% on Se, 26% on Ag and 10% on Bi, counting only what lies within spheres about the atoms.", "No self-trapped hole was found. From the likeliest starting structure it spread too far to count as localised in both functionals, even when the forces that it exerts on the atoms were artificially increased. So the trapping energy is given as 0. A large polaron, wider than the cell, isn't ruled out.", "A starting distortion around a single atom was calculated for Se, Ag, Cl and Bi. A lower state may have been missed, since the starting structures covered two of the three sites of Se."]}, "run_times": {"this_property": ["Our DFT code, r²SCAN single point (14 atoms, 30 k-points): 15 s on 4 vCPUs (AMD EPYC).", "Our DFT code, r²SCAN single point (14 atoms, 120 k-points): 10 s on 16 vCPUs (AMD EPYC).", "Our DFT code, r²SCAN single point with band energies, 2 runs (14 atoms, 70 k-points): 16 s (bands at 79 k-points) and 20 s (bands at 134 k-points) on 16 vCPUs (AMD EPYC).", "Our DFT code, r²SCAN single point with band energies, 3 runs (14 atoms, 70 k-points): from 20 s (bands at 5 k-points) to 22 s (bands at 10 k-points) on 4 vCPUs (AMD EPYC), summing to 63 s.", "Our DFT code, r²SCAN DFPT Γ-point phonons, permittivity and Born charges with their ground state (14 atoms, 70 k-points, 270-point k-mesh for the density and further k-points of its own for the field's response): 5.3 min on 16 vCPUs (AMD EPYC).", "Our DFT code, r²SCAN DFPT Γ-point phonons with their ground state (14 atoms, 240 k-points): 2.6 min on 16 vCPUs (AMD EPYC)."]}}